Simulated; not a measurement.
{"formula": "BiInNbO6", "space_group": "P4_2nm", "property": "band gap", "method": {"name": "HSE06, without phonons or spin–orbit coupling, but for the values that name the coupling", "program": "dft", "known_error": "In our tests HSE06 closed several narrow gaps, of up to 0.3 eV, and an optical one of 0.75 eV. A zero can also be false where the real crystal has a lower symmetry."}, "notes": ["The calculation keeps the crystal's symmetry, so it could miss a gap that needs orbitals or charges to order, or atoms to pair."], "caution": "The crystal's structure or ground state is in some doubt; see the notes after the results.", "values": {"band_gap_eV": 0.0, "band_gap_with_spin_orbit_eV": 0.0}, "structure": {"cell": {"a": 4.883, "c": 10.002}, "sites": [["Bi", "2a", 0, 0, 0], ["In", "2a", 0, 0, 0.3271], ["Nb", "2a", 0, 0, 0.6675], ["O", "4c", 0.1819, 0.1819, 0.5028], ["O", "4c", 0.192, 0.192, 0.8079], ["O", "4c", 0.2094, 0.2094, 0.1639]], "relaxed_in": "r²SCAN", "starting_structure": "a calculated one from the Alexandria database"}, "ground_state": {"method": "r²SCAN", "program": "dft", "energy_above_hull_meV_per_atom": 101, "band_gap_eV": 0.0, "band_gap_with_spin_orbit_eV": 0.0, "magnetic_order": "none"}, "notes_on_the_results": {"notes": ["When HSE06 is made self-consistent with spin–orbit coupling, there is still no gap.", "The remaining notes are on the crystal's structure and ground state.", "By the formula's charges, its Bi has a partly filled s shell, so in the real crystal those ions may split into two valences and open a gap. In our tests BaBiO₃, SrBiO₃ and BiO₂ were metals with one Bi site, but had gaps in lower forms with two."]}, "run_times": {"this_property": ["HSE06 single point with band energies (18 atoms, 64 k-points, bands at 2 k-points): 44 s on 16 vCPUs (AMD EPYC).", "HSE06 single point (18 atoms, 64 k-points): 34 s on 16 vCPUs (AMD EPYC).", "r²SCAN+SOC single point with band energies (18 atoms, 128 k-points, with a search for the band edges over many further k-points): 27 s on 16 vCPUs (AMD EPYC).", "HSE06+SOC single point with band energies (18 atoms, 64 k-points, bands at 1 k-point): 3.3 min on 32 vCPUs (AMD EPYC).", "Together these used 2.2 vCPU-hours."]}}